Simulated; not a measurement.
{"formula": "LaIrI", "space_group": "P-3m1", "property": "optical response and colour of a metal", "method": {"name": "r²SCAN+rVV10", "program": "dft", "known_error": "In our tests on 21 metals, its reflectance near 633 nm missed the measured one by 4 percentage points in the median, but by 19 to 28 in copper, TiN and AuAl₂, and in an earlier test by 38 in VN."}, "notes": ["The spectrum is that of independent particles, without local fields or spin–orbit coupling. The free electrons' damping isn't calculated, but taken as 0.1 eV. The transitions between bands are smeared by 0.1 eV, and their lifetimes, which would smooth peaks and dips, are left out.", "A reflectance is a flat surface's at normal incidence, and the colour is that of its mirror reflection in daylight. They and ε are means over polarisations. The film is free-standing and has that mean ε, and the sunlight is AM1.5G. The sphere is far smaller than the wavelength, and a value for a range is a mean over photon energy. The dip is the lowest clear local minimum from 390 to 750 nm, and its place is only rough.", "Local fields would change ε most for light polarised perpendicular to its layers. r²SCAN+rVV10 misplaces the f levels of La, so the transitions from or to them are unreliable."], "caution": "Some of these results are doubtful; see the notes after them.", "values": {"unscreened_plasma_energy_of_free_electrons_eV": null, "polarisation_of_plasmon_and_onset": "none, as they are those of the mean ε", "lowest_plasmon_eV": null, "interband_onset_eV": 0.7, "reflectance_percent": {"450 nm": 41, "550 nm": 38, "633 nm": 36, "650 nm": 37}, "permittivity_at_633_nm": {"ε1": 8.5, "ε2": 8.1}, "dip_in_reflectance": {"wavelength_nm": 480, "reflectance_percent": 36}, "interband_ε2": {"0.5 eV": 0.0, "0.75 eV": 2.2, "1 eV": 11, "1.25 eV": 15, "1.5 eV": 10, "2 eV": 8.4, "3 eV": 12, "5 eV": 7.7}, "colour_CIELAB": {"L*": 68, "a*": 1, "b*": -2, "C*": 3}, "sunlight_absorbed_by_an_opaque_piece_percent": 61, "daylight_through_a_10_nm_film_percent": 41, "width_of_hyperbolic_range_eV": 0.0, "absorption_of_a_small_sphere_in_water_um2_per_um3": {"400 to 700 nm": 11, "700 to 1350 nm": 3.3}, "mean_interband_ε2_from_800_to_2500_nm": 8.4}, "structure": {"cell": {"a": 4.368, "c": 11.534}, "sites": [["La", "2c", 0, 0, 0.1652], ["Ir", "2d", "1/3", "2/3", 0.0029], ["I", "2d", "1/3", "2/3", 0.6463]], "relaxed_in": "r²SCAN+rVV10", "starting_structure": "a calculated one from the Alexandria database"}, "ground_state": {"method": "r²SCAN+rVV10", "program": "dft", "energy_above_hull_meV_per_atom": 0, "magnetic_order": "none"}, "notes_on_the_results": {"notes": ["In this method it is a semimetal, whose few free carriers depend on how the Fermi level is smeared. Their plasma energy comes out about 1.1 eV (1.3 across c and 0.7 along c), which is too rough to count as a value, and the plasmon gets none either.", "Up to 8 eV, the mean ε₂ of the transitions between bands has local peaks of 17 at 1.2 eV, 14 at 2.9 eV and 8.4 at 4.9 eV. It first reaches 1 at 0.70 eV.", "At 633 nm, depending on the polarisation, it reflects 39% across c and 31% along c, a contrast of 9 points by the unrounded values.", "Between 0.5 and 5 eV, a small sphere of it in water absorbs with its most prominent peak at 3.83 eV, where its cross-section for each volume is 42 μm² per μm³ and ε is 0.50 + 5.2i for the polarisation that absorbs most. The sphere's plasmon needs ε₁ near −3.5 and a small ε₂.", "From 6.53 eV to 7.29 eV, ε₁ is negative for one polarisation and positive for another, and that is the widest of several such stretches. But to count as hyperbolic it has to be larger in size than ε₂ in both, and no such range is 0.05 eV wide. Within that stretch it comes nearest at 6.91 eV, where ε is 0.71 + 4.8i across c and −0.80 + 5.4i along c."]}, "run_times": {"this_property": ["r²SCAN+rVV10 single point with independent-particle optics (6 atoms, 400 k-points, 132 bands, k·p interpolation between the k-points): 1.8 min on 4 vCPUs (Intel Xeon)."]}}